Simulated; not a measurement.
{"formula": "C9H10ClNO5S", "space_group": "P-1", "property": "band gap", "method": {"name": "HSE06, without phonons or spin–orbit coupling, but for the values that name the coupling", "program": "dft", "known_error": ""}, "notes": ["Coordinates of k are in the reciprocal axes of the conventional cell."], "values": {"band_gap_eV": 3.04, "gap_type": "direct", "valence_top_at": "zone-boundary point k = (0.5, 0, 0.5)", "conduction_bottom_at": "zone-boundary point k = (0.5, 0, 0.5)", "least_direct_gap_eV": 3.04, "band_gap_with_spin_orbit_eV": 3.04}, "structure": {"cell": {"a": 5.39, "b": 10.299, "c": 10.427, "alpha": 74.06, "beta": 80.21, "gamma": 83.88}, "sites": [["C", "2i", 0.0839, 0.3584, 0.399], ["C", "2i", 0.0969, 0.8734, 0.4171], ["C", "2i", 0.1004, 0.1855, 0.6107], ["C", "2i", 0.1106, 0.7073, 0.6265], ["C", "2i", 0.185, 0.4861, 0.3058], ["C", "2i", 0.1863, 0.302, 0.5184], ["C", "2i", 0.204, 0.8225, 0.5339], ["C", "2i", 0.2605, 0.8459, 0.0045], ["C", "2i", 0.3314, 0.3284, 0.9976], ["H", "2i", 0.1575, 0.9264, 0.0447], ["H", "2i", 0.183, 0.144, 0.702], ["H", "2i", 0.1593, 0.372, 0.9566], ["H", "2i", 0.1635, 0.7523, 0.0406], ["H", "2i", 0.2919, 0.2929, 0.1071], ["H", "2i", 0.2953, 0.8783, 0.8946], ["H", "2i", 0.3352, 0.3525, 0.539], ["H", "2i", 0.3567, 0.8715, 0.5527], ["H", "2i", 0.3831, 0.6334, 0.297], ["H", "2i", 0.4775, 0.4009, 0.9653], ["O", "2i", 0.0973, 0.0425, 0.2189], ["O", "2i", 0.1518, 0.5276, 0.1882], ["O", "2i", 0.3157, 0.5479, 0.3647], ["O", "2i", 0.3858, 0.0386, 0.341], ["O", "2i", 0.5, 0.7665, 0.2178], ["N", "2i", 0.2008, 0.9932, 0.319], ["S", "2i", 0.4415, 0.184, 0.9351], ["Cl", "2i", 0.253, 0.6506, 0.7698]], "relaxed_in": "r²SCAN+rVV10", "starting_structure": "a measured one from the Crystallography Open Database"}, "ground_state": {"method": "r²SCAN+rVV10", "program": "dft", "energy_above_hull_meV_per_atom": 357, "band_gap_eV": 1.97, "magnetic_order": "none"}, "notes_on_the_results": {"notes": ["Spin–orbit coupling doesn't change the gap in r²SCAN on this structure, and so is taken not to change HSE06's."]}, "run_times": {"this_property": ["HSE06 single point with band energies (54 atoms, 24 k-points, bands at 4 k-points): 63 s on 32 vCPUs (Intel Xeon).", "r²SCAN single point, 2 runs (54 atoms): 6 s (24 k-points) and 36 s (84 k-points) on 16 vCPUs.", "r²SCAN single point with band energies, 3 runs (54 atoms, 24 k-points): from 17 s (bands at 24 k-points) to 37 s (bands at 45 k-points) on 16 vCPUs (Intel Xeon), summing to 87 s.", "r²SCAN+SOC single point with band energies (54 atoms, 24 k-points, with a search for the band edges over many further k-points): 42 s on 16 vCPUs (Intel Xeon).", "Together these used 79 vCPU-minutes.", "Of these, the runs added for a study of the band edges with spin–orbit coupling (methods run: r²SCAN, r²SCAN+SOC) used 46 vCPU-minutes.", "A calculation may also rest on runs that weren't added for it."]}}